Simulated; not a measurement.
{"formula": "Au5SnSb2", "space_group": "P2_1/m", "property": "orbital make-up of the electronic states", "method": {"name": "r²SCAN, with Löwdin's projections of the states", "program": "our DFT code", "known_error": "In our tests on 61 crystals, our DFT code and VASP agreed within 0.05 eV on a centre and 1 point on a share nine times in ten, but another choice of orbitals often changes a share by 10 to 60% of itself, and typically moves a centre by 0.1 eV, or by 0.3 for an early metal's d and 0.7 for a metal's p."}, "notes": ["Our DFT code projects the states on free atoms' orbitals, made orthogonal by Löwdin's method, and our own script averages over energy, so counts and shares are approximate.", "A shell's centre is the mean energy of the middle 80% of its filled states, over all its element's atoms, and its marks are the means around their 10% and 90% points. Its count includes its share of the bonds, so a formally empty shell has one too.", "Energies are from the Fermi level, and states are counted down to −12 eV, or −17 for Sn 5s, Sn 5p, Sb 5s and Sb 5p. A shell may have gaps between its marks, so its centre is a mean and needn't be a level. Weight in a distant band can pull a mark far out, and the centre too.", "Densities of states are of both spins, and are converged to about 5%, except beside narrow peaks and in dips. Those at the Fermi level are averaged over about 0.1 eV, so beside a steep edge they take in its tail.", "The rest of the states lies in shells that aren't named, such as most elements' outer s, or in no orbital, as between the atoms. Most metals' empty p shells aren't projected on, so their neighbours' counts and shares take in part of that weight.", "These states are calculated without spin–orbit coupling, which would split Au 5d, Sb 5p and Sn 5p."], "structure": {"cell": {"a": 4.262, "b": 12.258, "c": 6.981, "beta": 101.3}, "sites": [["Au", "2e", 0.0165, 0.25, 0.1779], ["Au", "4f", 0.2372, 0.082, 0.9585], ["Au", "4f", 0.2688, 0.1366, 0.5649], ["Sn", "2e", 0.8323, 0.25, 0.7729], ["Sb", "4f", 0.3332, 0.5805, 0.6907]], "relaxed_in": "r²SCAN", "starting_structure": "a calculated one from the Alexandria database"}, "values": {"filled_shells": {"Au 5d": {"electrons_per_atom": 9.7, "centre_eV": -4.75, "lower_mark_eV": -6.2, "upper_mark_eV": -3.1}, "Sn 5s": {"electrons_per_atom": 1.7, "centre_eV": -7.3, "lower_mark_eV": -9.3, "upper_mark_eV": -1.8}, "Sn 5p": {"electrons_per_atom": 2.7, "centre_eV": -3.6, "lower_mark_eV": -6.8, "upper_mark_eV": -0.5}, "Sb 5s": {"electrons_per_atom": 1.8, "centre_eV": -9.51, "lower_mark_eV": -11.3, "upper_mark_eV": -2.6}, "Sb 5p": {"electrons_per_atom": 3.5, "centre_eV": -3.71, "lower_mark_eV": -6.7, "upper_mark_eV": -0.6}}, "states_at_the_fermi_level_per_eV_per_atom": 0.35, "mean_states_per_eV_per_atom_in_ranges_from_the_fermi_level": {"−1.5 to 0 eV": 0.38, "−0.3 to 0 eV": 0.4, "0 to 0.3 eV": 0.35, "0 to 1.5 eV": 0.36}, "shares_at_the_fermi_level_percent": {"Sb 5p": 36, "Au 5d": 19, "Sn 5p": 18, "Sb 5s": 4, "Sn 5s": 3, "the rest": 21}, "states_at_the_fermi_level_per_eV_per_atom_of_its_element": {"Au 5d": 0.1, "Sn 5s": 0.071, "Sn 5p": 0.51, "Sb 5s": 0.05, "Sb 5p": 0.5}}, "ground_state": {"method": "r²SCAN", "program": "our DFT code", "energy_above_hull_meV_per_atom": 42, "magnetic_order": "none"}, "notes_on_the_results": {"notes": ["Within 1.5 eV of the Fermi level the density of states, per eV and atom and averaged over about 0.1 eV, is highest (0.42) at −0.20 eV. Within 1.5 eV of the Fermi level it is lowest (0.33) at +0.95 eV."]}, "run_times": {"this_property": ["Our DFT code, r²SCAN single point with density of states (16 atoms, 135 k-points, 960-point k-mesh for the density of states): 2.3 min on 16 vCPUs (Intel Xeon)."]}}